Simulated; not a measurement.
{"step": "SiH3CH3* → CH3* + SiH3*", "covered_by": "Nb*, 26 in the cell, or 16.9 a nm²", "face": "NbSi₂(10-12)", "about": "Part of a network of reactions for the thermal atomic layer deposition of NbSi2 on itself. The slab was cut from the crystal at rev-vdW-DF2's lattice (a = 4.810, c = 6.607 Å), and is 7.6 Å thick, with its lowest 52% of atoms held and Si outermost. In rev-vdW-DF2 it had the lowest surface energy, by only 1 to 3%, of 24 endings of 6 low-index faces that aren't polar, each in its smallest cell, at chemical potentials midway between those of the film's equilibria with its two neighbouring solids. In rev-vdW-DF2's tests of this slab with Cl, CO and an adatom, a finer k-mesh than the energies' moved an energy of adsorption by up to 0.006 eV (0.5%), a wider cell (where the site was the same) by 0.01 eV (1.0%), and more held layers by 0.03 eV (2.5%), where the percentages are of those energies' mean size.", "method": "Plane-wave PAW DFT in our DFT code. rev-vdW-DF2 made the structures and vibrations, from starts that learned potentials proposed, and r²SCAN+rVV10, optB88-vdW and RPBE are single points on those structures. optB88-vdW is close kin to rev-vdW-DF2, so their agreement shows little. RPBE has no dispersion, so it binds large fragments too weakly, to the slab and to each other. A star marks what is adsorbed. Energies are electronic, with no zero-point energy unless they say so. PET-MAD ran with D3 dispersion. The slab is Nb27Si60, with its lowest 45 atoms held, in a cell of 1.53 nm² by 27.5 Å, with a dipole correction. Its k-mesh is 2×2 shifted for structures and 3×3 shifted for energies, which are extrapolated from a Gaussian smearing of 0.2 eV. Each energy had a search for lower electronic states. rev-vdW-DF2's also tested for a magnet, and the other methods have spin only where it found one. In a bond or a structure the slab's atoms are marked (s) and the layer's (l), and z is from the slab's highest atom under the layer alone. Atoms count as bonded within 1.22 times the sum of their covalent radii plus 0.1 Å, and hollows of different stacking aren't told apart. Wavenumbers are with the slab held still, so by the reduced mass the stretch of a bond to one of its atoms is too low, by up to about half where that atom is much the lighter. The layer is held still too, so the stretch of a heavy atom's bond to one of its light atoms can be several times too low. The layer serves as the surface. Its atoms stay near their places in the lowest arrangement found in which all touch the slab, and none of the slab's moves by over about 1.8 Å. Each energy is taken against that layer alone. Whatever the equation names is added to the whole layer. Whether such a layer would form, or last at a process's temperature, isn't tested here. Each reactant and product is at its lowest found, in a cell of its own with the whole layer.", "the_layer_alone_in_rev-vdW-DF2": {"copies_by_their_bonds": {"Nb to 1 Si": 9, "Nb to 1 Nb and 2 Si": 4, "Nb to 2 Nb and 5 Si": 3, "Nb to 1 Nb and 3 Si": 3, "Nb to 3 Nb and 4 Si": 3, "Nb to 2 Nb and 3 Si": 2, "Nb to 1 Nb and 1 Si": 1, "Nb to 2 Nb and 4 Si": 1}, "contacts_of_bonding_length_between_copies": {"Nb–Nb": 82}, "it_rebuilds_the_face": "It moves atoms of the slab by up to about 1.8 Å."}, "search": "The learned potential PET-MAD began 36 scans and 80 guesses with the bonds half made, and refined the lowest. DFT tried 4 of its lowest paths, and a lower one may exist. Moves between sites are taken to be faster than the step.", "known_errors": ["Against 15 barriers of small molecules on Ru, Rh, Ir and NiAl, derived from measurements (three are those of functionals that match molecular beams, one of them RPBE), the mean absolute error was 0.41 eV (46% of the mean size) in rev-vdW-DF2, 0.50 (55%) in r²SCAN+rVV10, 0.35 (39%) in optB88-vdW and 0.16 (18%) in RPBE. On average rev-vdW-DF2 put the 7 from the gas 0.56 eV (77%) too low, the 5 splittings on the surface 0.29 eV (31%) too low and the 3 recombinations 0.28 eV (22%) too high. In rev-vdW-DF2, 29 differences between them of over 0.2 eV (0.87 on average) were 58% off, and 86% had the right sign. So rev-vdW-DF2 missed our pass mark (0.2 eV and 25%, with differences under 50% off and 85% right in sign). RPBE met it. Trends between faces are barely tested. No measured case had a halogen, a precursor or a large ligand, or was on Mo or a silicide.", "That check is of clean faces. Among spectators only two values were checked, water's binding among O on Ru and CO's barrier to burning among O on Rh (with 0.44 of a layer, against the measured 0.5), and the mean absolute error was 0.18 eV (20% of the mean size) in rev-vdW-DF2, 0.33 (37%) in r²SCAN+rVV10, 0.18 (21%) in optB88-vdW and 0.27 (30%) in RPBE. These are too few for a pass.", "A lower arrangement may exist. A fragment that is no step's reactant has seldom had such a start.", "Of 161 random states and tops on covered faces, a search twice as long from another seed found one lower by over 0.1 eV for 29 (18%), by 1.12 eV at most, and only a higher one for 25. It found one for 1 of the 2 that had none.", "In 14 random cases with no spin in the narrower cells, VASP's r²SCAN+rVV10 gave the saddles' heights over their two ends within 0.008 eV of this program's on average (1.0% of their mean size), and 0.04 eV at worst."], "outcome": "On the lowest proposed path DFT couldn't converge this step's saddle, so the barrier is only an estimate, which may be too high or too low. The top is no stationary point: DFT relaxed it with its reacting coordinates held where PET-MAD's path was highest, and with springs on any other bond within the adsorbate that was about to part. ", "top_above_the_free_molecule_eV": {"clean": {"rev-vdW-DF2": 0.37, "r²SCAN+rVV10": 0.37, "optB88-vdW": 0.59, "RPBE": 1.21}}, "top_above_the_products_eV": {"clean": {"rev-vdW-DF2": 1.62, "r²SCAN+rVV10": 1.78, "optB88-vdW": 1.75, "RPBE": 1.6}}, "in_rev-vdW-DF2": {"apart": {"CH3*": "C to 3 Nb; H to 1 Nb (×2)", "SiH3*": "Si to 4 Nb; H to 2 Nb (×2)"}, "at_the_top": {"bonds_to_the_slab_Å": {"C1–Nb(l)": [2.42, 2.52], "H2–Nb(l)": [2.19], "Si5–Nb(l)": [2.55, 2.59, 2.69, 2.98], "H6–Nb(l)": [2.05, 2.07], "H8–Nb(l)": [2.04, 2.1]}, "own_bonds_Å": {"C1–H2": 1.13, "C1–H3": 1.1, "C1–H4": 1.12, "C1–Si5": 2.36, "Si5–H6": 1.77, "Si5–H7": 1.49, "Si5–H8": 1.77}, "bader_charge_e": -1.26, "bader_charges_e": {"C1": -0.57, "H2": -0.05, "H3": 0.05, "H4": -0.01, "Si5": 1.09, "H6": -0.56, "H7": -0.64, "H8": -0.57}, "work_function_eV": {"the_layer_alone": 4.13, "with_it": 4.03}, "wavenumbers_cm-1": "199i 145 173 214 271 313 324 506 590 655 690 737 838 908 953 1101 1117 1221 1274 1405 2110 2564 2772 2993"}}, "notes": ["In rev-vdW-DF2 the top's layer and slab, relaxed by themselves, lie 0.48 eV below the layer against which the reactant is taken, so no energy or rate is taken from the reactant's state."], "doubts": ["Some of these results are doubtful; see the notes after them."], "notes_on_the_results": {"doubts": ["CH3* moves distant atoms of the slab or the layer by up to 1.6 Å, so its energy may include a change of the face itself.", "In rev-vdW-DF2 2 of 5 starts of CH3* didn't stay as they were. The lowest of those moved an atom of the surface by 1.7 Å, 0.13 eV below the given state, which may be short-lived.", "SiH3* moves distant atoms of the slab or the layer by up to 1.1 Å, so its energy may include a change of the face itself.", "In rev-vdW-DF2 2 of 3 starts of SiH3* didn't stay as they were. The lowest of those became SiH2* + H*, 0.67 eV below the given state, which may be short-lived.", "The top moves distant atoms of the slab or the layer by up to 0.92 Å, so its energy may include a change of the face itself.", "The layer itself may not last. In rev-vdW-DF2 a structure of it in which one of the slab's atoms left its site lay 1.15 eV lower, and was set aside."]}, "run_times": ["a search for a fragment's layers with the learned potential PET-MAD (117 atoms): 2,998 s on 16 vCPUs (AMD EPYC).", "anneals by molecular dynamics, and relaxations with a learned potential, and not DFT (113 atoms): 100 s on one shared H100.", "relaxations with a learned potential, and not DFT (113 atoms): 2 s on one shared H100.", "rev-vdW-DF2 relaxation of a slab in our DFT code, 5 runs (113 atoms): 118 to 386 s each on 16 vCPUs (AMD EPYC).", "rev-vdW-DF2 single point on a slab in our DFT code, with a search for lower electronic states, 6 runs (113 to 121 atoms): 69 to 1,297 s each on 16 vCPUs (AMD EPYC, Intel Xeon).", "a search for a fragment's poses with the learned potential PET-MAD (121 atoms): 759 s on 16 vCPUs (AMD EPYC).", "a search for a step's saddles with the learned potential PET-MAD, 2 runs (121 atoms): 4,489 to 5,208 s each on 16 vCPUs (AMD EPYC).", "rev-vdW-DF2 search for a saddle and its ends in our DFT code, with the learned potential PET-MAD choosing the steps (121 atoms): 2,733 s on 16 vCPUs (AMD EPYC).", "r²SCAN+rVV10 single point on a slab in our DFT code, with a search for lower electronic states, 3 runs (113 to 121 atoms): 207 to 345 s each on 16 vCPUs (AMD EPYC, Intel Xeon).", "optB88-vdW single point on a slab in our DFT code, with a search for lower electronic states, 3 runs (113 to 121 atoms): 174 to 279 s each on 16 vCPUs (Intel Xeon).", "RPBE single point on a slab in our DFT code, with a search for lower electronic states, 3 runs (113 to 121 atoms): 51 to 103 s each on 16 vCPUs (AMD EPYC, Intel Xeon).", "rev-vdW-DF2 force constants of an adsorbate by finite differences in our DFT code, 2 runs (121 atoms): 704 to 1,952 s each on 16 vCPUs (Intel Xeon)."]}